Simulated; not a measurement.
{"formula": "RhPdSn", "space_group": "P6_3/mmc", "property": "relaxed structure and formation energy", "method": {"name": "r²SCAN", "program": "dft", "known_error": "On alloys and other crystals with few anions or none in our tests, it missed measured formation enthalpies by 0.05 eV per atom and volumes by 1.5% on average. Its competing phases and elements may have used any of our builds. Put on one zero, their energies agreed within 0.13 meV per atom in nine of ten, but about one magnetic run in fifty ended in another state."}, "notes": ["A learned potential took the relaxation's first steps, and DFT finished it. No distortion of lower symmetry was looked for, except any that an order of spins or orbitals brings, so the crystal may be unstable against one.", "The values with spin–orbit coupling rest on a further run, with no atom moved. All the others leave it out.", "The hull is built from a list of measured and predicted phases of these elements, in the same method. Most of those were relaxed by a learned potential and then loosely by DFT, which in a few left the potential's cell as it was.", "In our tests the cohesive energies of 22 transition metals missed by 0.4 eV per atom on average, and a compound carries its elements' errors in proportion.", "The states at the Fermi level are averaged over about 0.1 eV.", "The formation energy is relative to fcc Rh, fcc Pd (ferromagnetic in r²SCAN, unlike the real metal; the moments lower that metal by about 10 meV per Pd atom) and grey Sn.", "r²SCAN puts grey tin, the reference for Sn, about 0.1 eV per atom too far below white tin, the metal (against the real difference in Mehl et al., arXiv:2010.07168). So a metal's formation energy can be about 0.1 eV too high for each Sn atom, as our fit to measured intermetallics also finds, with a wide scatter. That changes its energy above the hull only where elemental Sn is a competing phase."], "structure": {"cell": {"a": 4.488, "c": 5.591}, "sites": [["Rh", "2c", "1/3", "2/3", 0.25], ["Pd", "2a", 0, 0, 0], ["Sn", "2d", "1/3", "2/3", 0.75]], "relaxed_in": "r²SCAN", "before_relaxation": {"source": "a calculated one from the Alexandria database", "space_group": "P6_3/mmc", "cell": {"a": 4.525, "c": 5.65}, "sites": [["Rh", "2c", "1/3", "2/3", 0.25], ["Pd", "2a", 0, 0, 0], ["Sn", "2d", "1/3", "2/3", 0.75]]}}, "values": {"formation_energy_eV_per_atom": -0.444, "energy_above_hull_meV_per_atom": 19, "cohesive_energy_eV_per_atom": 4.71, "band_gap_eV": 0.0, "states_at_fermi_level_per_eV_per_atom": 0.36, "unenhanced_sommerfeld_coefficient_mJ_per_K2_per_mol_of_atoms": 0.85, "density_g_per_cm3": 11.17, "volume_Å3_per_atom": 16.26, "magnetic_order": "none", "formation_energy_with_spin_orbit_eV_per_atom": -0.439, "band_gap_with_spin_orbit_eV": 0.0, "states_at_fermi_level_with_spin_orbit_per_eV_per_atom": 0.37, "dimensions_of_bonding": 3, "is_polar": false, "nearest_neighbours_Å": {"Rh–Sn": 2.59, "Pd–Pd": 2.8}, "neighbours": {"Rh": "5 Sn (3 at 2.59 and 2 at 2.80 Å) and 6 Pd at 2.94 Å", "Pd": "2 Pd at 2.80 Å, 6 Rh at 2.94 Å and 6 Sn at 2.94 Å", "Sn": "5 Rh (3 at 2.59 and 2 at 2.80 Å) and 6 Pd at 2.94 Å"}, "shortest_distances_of_other_pairs_Å": {"Rh–Rh": 3.81, "Sn–Sn": 3.81}, "lowest_mixture_of_other_formulas": [{"formula": "Rh3PdSn2", "space_group": "Pmc2_1", "share_of_atoms": 0.5, "formation_energy_eV_per_atom": -0.418, "structure_is_from": "Alexandria"}, {"formula": "Pd3Sn", "space_group": "Pm-3m", "share_of_atoms": 0.333, "formation_energy_eV_per_atom": -0.5, "structure_is_from": "the Materials Project"}, {"formula": "RhSn", "space_group": "Pnma", "share_of_atoms": 0.167, "formation_energy_eV_per_atom": -0.488, "structure_is_by_analogy": true}], "energy_above_that_mixture_meV_per_atom": 13}, "notes_on_the_results": {"notes": ["The crystal lies 19 meV per atom above another structure of this formula, one from OQMD in space group Pnma. That structure has a formation energy of −0.463 eV per atom and 16.2 Å³ per atom, and is listed with 12 atoms in its primitive cell. On its own mesh of k-points, that structure's gap is zero in r²SCAN.", "The RhSn in the mixture lies 27 meV per atom below a measured form, which is in space group P2_13 (COD 1538742).", "No lower state came from starting with parallel or opposed spins."]}, "run_times": {"relaxation_and_ground_state": ["The learned potential PET-MAD, first guess at the structure, which DFT may not use (6 atoms): 10 s on 4 vCPUs (AMD EPYC).", "r²SCAN single point, 9 runs: from 5 s (6 atoms, 448 k-points, light settings) to 20 s (12 atoms, 256 k-points, spin-polarised, light settings) on 4 vCPUs (AMD EPYC), summing to 90 s.", "r²SCAN single point, 3 runs (12 atoms, spin-polarised, light settings): from 9 s to 15 s (both of those: 224 k-points) on 16 vCPUs (AMD EPYC), summing to 36 s.", "r²SCAN relaxation (6 atoms, 567 k-points, 4 steps): 9 s on 4 vCPUs (AMD EPYC).", "r²SCAN single point with band energies (6 atoms, 567 k-points, bands at 201 k-points): 14 s on 4 vCPUs (AMD EPYC).", "r²SCAN single point with density of states (6 atoms, 294 k-points, 2,352-point k-mesh for the density of states): 9 s on 4 vCPUs (AMD EPYC).", "r²SCAN+SOC single point with density of states (6 atoms, 294 k-points, 2,352-point k-mesh for the density of states): 18 s on 16 vCPUs (AMD EPYC).", "Together these used 23 vCPU-minutes."]}}